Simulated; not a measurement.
{"formula": "PuIrSn", "space_group": "P-62m", "property": "magnetic ground state among collinear orders", "method": {"name": "r²SCAN", "program": "dft", "known_error": "On compounds of Ce, Yb and the actinides in our tests, it told rightly whether a magnet has a net moment or is an antiferromagnet in 29 of 41, and gave moments to 30 of 43 that have no magnetic order."}, "notes": ["The moments are spins alone, and a site's is that within a sphere whose radius is about 0.4 of its atom's shortest bond.", "A label such as Ir1 counts that element's sites, in the structure's order.", "The values with spin–orbit coupling rest on a further run, with no atom moved and the spins started along c. All the others leave it out. A small change in an actinide's spin doesn't show that the coupling matters little.", "A partly filled 5f shell has several states in r²SCAN, and a calculation can end in one that is up to 0.1 eV per atom above the lowest, with another gap and another ranking of the magnetic orders. In our tests, r²SCAN's volumes for metals with moments on plutonium ran from 6% too small to 10% too large.", "The moments on plutonium are the spins alone, without the orbital moment, which opposes the spin and is usually as large or larger. The real moments on plutonium, and their order, may be quite different, and in many such metals they vanish. With five 5f electrons plutonium's real moment is about 1 μB at most, and with six it is zero, so a larger spin here doesn't mean a larger real moment.", "The fillings of the 5f orbitals in these states weren't compared, so some of the difference between them may not be a coupling of the spins.", "DFT can miss strong correlation in the 5f bands of plutonium, so the real states at the Fermi level may be quite different.", "r²SCAN can give a metal moments that are too large, or that the real one lacks, and can choose the wrong order."], "caution": "Some of these results are doubtful; see the notes after them.", "structure": {"cell": {"a": 7.402, "c": 4.068}, "sites": [["Pu", "3f", 0.4131, 0, 0], ["Ir", "1a", 0, 0, 0], ["Ir", "2d", "1/3", "2/3", 0.5], ["Sn", "3g", 0.7468, 0, 0.5]], "relaxed_in": "r²SCAN", "starting_structure": "a calculated one from the Open Quantum Materials Database"}, "values": {"magnetic_order": "antiferromagnetic", "kind_of_order_is_decided_in_this_method": true, "net_moment_μB_per_formula_unit": 0.0, "site_moments_μB": {"Pu": [4.75, -4.75], "Ir1": [0.07, -0.07]}, "with_spin_orbit": {"sizes_of_spin_moments_μB": {"Pu": 4.47}}, "without_it_on_the_same_k_points": {"sizes_of_spin_moments_μB": {"Pu": 4.75}}, "list_of_orders": [{"order": "the ground state's order (spins opposed in 2/3 of the Pu–Pu pairs at 3.91 Å, all at 4.01 Å, 2/3 at 5.30 Å and 2/3 at 7.47 Å)", "energy_meV_per_magnetic_atom": -76}, {"order": "spins opposed in 2/3 of the Pu–Pu pairs at 3.91 Å, all at 4.01 Å, 2/3 at 5.30 Å and none at 7.47 Å", "energy_meV_per_magnetic_atom": -49}, {"order": "spins opposed in 2/3 of the Pu–Pu pairs at 3.91 Å, all at 4.01 Å, none at 5.30 Å and 2/3 at 7.47 Å", "energy_meV_per_magnetic_atom": -42}, {"order": "spins opposed in 1/3 of the Pu–Pu pairs at 3.91 Å, none at 4.01 Å, 2/3 at 5.30 Å and 2/3 at 7.47 Å", "energy_meV_per_magnetic_atom": -29}, {"order": "parallel spins", "energy_meV_per_magnetic_atom": 0}]}, "ground_state": {"method": "r²SCAN", "program": "dft", "energy_above_hull_meV_per_atom": 0}, "notes_on_the_results": {"notes": ["By their coarse meshes of k-points, the list's energies can be several meV off.", "Spins are opposed in 2/3 of the Pu–Pu pairs at 3.86 Å and in all at 4.07 Å.", "This is the lowest state found from eight collinear starts. The list's distances and energies, per Pu, are from rougher runs with fewer k-points, on the structure to which parallel spins first relaxed. With the two compared states relaxed and with the full k-points, this state lies 59 meV per Pu below parallel spins. The list leaves out further states, from −12.8 up.", "Parallel spins gain 10.9 meV per Pu by a distortion that changes the crystal's symmetry, to which an opposed order led, and the comparison allows for that. Much of that gain may come from another filling of the f orbitals, and not from the atoms' moves.", "In its magnetic order, a distortion shifts atoms by up to 0.02 Å, which is averaged out in the structure that is given."]}}